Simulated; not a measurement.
{"formula": "TaVP", "space_group": "P-62m", "property": "optical response and colour of a metal", "method": {"name": "r²SCAN", "program": "dft", "known_error": "In our tests on 21 metals, its reflectance near 633 nm missed the measured one by 4 percentage points in the median, but by 19 to 28 in copper, TiN and AuAl₂, and in an earlier test by 38 in VN."}, "notes": ["The spectrum is that of independent particles, without local fields or spin–orbit coupling. The free electrons' damping isn't calculated, but taken as 0.1 eV. The transitions between bands are smeared by 0.1 eV, and their lifetimes, which would smooth peaks and dips, are left out.", "A reflectance is a flat surface's at normal incidence, and the colour is that of its mirror reflection in daylight. They and ε are means over polarisations. The film is free-standing and has that mean ε, and the sunlight is AM1.5G. The sphere is far smaller than the wavelength, and a value for a range is a mean over photon energy. The dip is the lowest clear local minimum from 390 to 750 nm, and its place is only rough.", "The lowest plasmon is taken as the first energy at which ε₁ rises through zero with an ε₂ under 2, or under 5 if that zero is sharp. The strongest peak of energy loss can lie far higher. Over 8 eV ε₁ often grazes zero, so the plasmon can be many eV wide, and another zero could have counted. Its energy hasn't been tested against measurement."], "caution": "The crystal's structure or ground state is in some doubt; see the notes after the results.", "structure": {"cell": {"a": 6.557, "c": 3.322}, "sites": [["Ta", "3f", 0.4054, 0, 0], ["V", "3g", 0.7469, 0, 0.5], ["P", "1a", 0, 0, 0], ["P", "2d", "1/3", "2/3", 0.5]], "relaxed_in": "r²SCAN", "starting_structure": "a calculated one from the Open Quantum Materials Database"}, "values": {"unscreened_plasma_energy_of_free_electrons_eV": 2.16, "least_unscreened_plasma_energy_over_polarisations_eV": 1.99, "polarisation_of_plasmon_and_onset": "along c", "lowest_plasmon_eV": 22.27, "interband_onset_eV": null, "reflectance_percent": {"450 nm": 56, "550 nm": 59, "633 nm": 62, "650 nm": 62}, "permittivity_at_633_nm": {"ε1": 3.0, "ε2": 37}, "dip_in_reflectance": {"wavelength_nm": 460, "reflectance_percent": 56}, "interband_ε2": {"0.5 eV": 77, "0.75 eV": 51, "1 eV": 37, "1.25 eV": 30, "1.5 eV": 36, "2 eV": 36, "3 eV": 21, "5 eV": 9.8}, "colour_CIELAB": {"L*": 82, "a*": 0, "b*": 2, "C*": 2}, "sunlight_absorbed_by_an_opaque_piece_percent": 40, "daylight_through_a_10_nm_film_percent": 13, "width_of_hyperbolic_range_eV": 0.0, "absorption_of_a_small_sphere_in_water_um2_per_um3": {"400 to 700 nm": 9.5, "700 to 1350 nm": 3.0}, "mean_interband_ε2_from_800_to_2500_nm": 42}, "ground_state": {"method": "r²SCAN", "program": "dft", "energy_above_hull_meV_per_atom": 22, "magnetic_order": "none"}, "notes_on_the_results": {"notes": ["The free electrons' plasma energy is 2.16 eV (2.0 across c and 2.5 along c). The plasmon is given for light polarised along c, where the crystal conducts best. That polarisation's ε₁ first rises through zero at 0.16 eV, but with an ε₂ of 244 that is too damped to count as a plasmon. The lowest zero that is sharp, or has little loss, is the plasmon at 22.27 eV.", "Up to 8 eV, the mean ε₂ of the transitions between bands has a local peak of 44 at 1.7 eV. For light polarised along c, the ε₂ of the transitions between bands is already over 1 at 0.3 eV, the lowest energy that is looked at, so no onset is given. A clear window, in which it stays under 1 just above the plasmon, is looked for only where the plasmon lies under 5 eV.", "At 633 nm, depending on the polarisation, it reflects 64% across c and 59% along c, a contrast of 5 points.", "The absorption of a small sphere of it in water has no strong, clear peak between 0.5 and 5 eV, but rises to 50 μm² per μm³ by 5 eV. The sphere's plasmon needs ε₁ near −3.5 and a small ε₂.", "From 6.85 eV to 7.31 eV, ε₁ is negative for one polarisation and positive for another, and that is the widest of several such stretches. But to count as hyperbolic it has to be larger in size than ε₂ in both, and no such range is 0.05 eV wide. Within that stretch it comes nearest at 7.16 eV, where ε is 1.0 + 10i across c and −1.9 + 8.3i along c.", "The remaining notes are on the crystal's structure and ground state.", "The crystal lies 22 meV per atom above another structure of this formula, one from the Materials Project in space group Pnma."]}, "run_times": {"this_property": ["r²SCAN single point with independent-particle optics (9 atoms, 637 k-points, 116 bands, k·p interpolation between the k-points): 55 s on 4 vCPUs (AMD EPYC)."]}}